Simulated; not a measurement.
{"formula": "CaYIr", "space_group": "F-43m", "property": "orbital make-up of the electronic states", "method": {"name": "r²SCAN, with Löwdin's projections of the states", "program": "our DFT code", "known_error": "In our tests on 61 crystals, our DFT code and VASP agreed within 0.05 eV on a centre and 1 point on a share nine times in ten, but another choice of orbitals often changes a share by 10 to 60% of itself, and typically moves a centre by 0.1 eV, or by 0.3 for an early metal's d and 0.7 for a metal's p."}, "notes": ["Our DFT code projects the states on free atoms' orbitals, made orthogonal by Löwdin's method, and our own script averages over energy, so counts and shares are approximate.", "A shell's centre is the mean energy of the middle 80% of its filled states, over all its element's atoms, and its marks are the means around their 10% and 90% points. Its count includes its share of the bonds, so a formally empty shell has one too.", "Energies are from the Fermi level, and states are counted down to −12 eV, or −17 for Y 4d. A shell may have gaps between its marks, so its centre is a mean and needn't be a level. Weight in a distant band can pull a mark far out, and the centre too.", "Densities of states are of both spins, and are converged to about 5%, except beside narrow peaks and in dips. Those at the Fermi level are averaged over about 0.1 eV, so beside a steep edge they take in its tail.", "The rest of the states lies in shells that aren't named, such as most elements' outer s, or in no orbital, as between the atoms. Most metals' empty p shells aren't projected on, so their neighbours' counts and shares take in part of that weight.", "The empty d shell of Ca is projected on for the shares, and not for the counts.", "The d shells of Ca and Y are wide enough to take in part of the neighbours' states, so their weight in the filled states and at the Fermi level can be too high.", "These states are calculated without spin–orbit coupling, which would split Ir 5d.", "The remaining notes are on the crystal's structure and ground state.", "The ground state's two gaps alone don't show whether spin–orbit coupling has inverted the bands."], "caution": "The crystal's structure or ground state is in some doubt; see the notes after the results.", "values": {"filled_shells": {"Y 4d": {"electrons_per_atom": 2.0, "centre_eV": -2.05, "lower_mark_eV": -3.3, "upper_mark_eV": -0.6}, "Ir 5d": {"electrons_per_atom": 8.5, "centre_eV": -2.26, "lower_mark_eV": -2.7, "upper_mark_eV": -1.9}}, "states_at_the_fermi_level_per_eV_per_atom": 0.093, "mean_states_per_eV_per_atom_in_ranges_from_the_fermi_level": {"−1.5 to 0 eV": 0.44, "−0.3 to 0 eV": 0.16, "0 to 0.3 eV": 0.26, "0 to 1.5 eV": 0.79}, "shares_at_the_fermi_level_percent": {"Y 4d": 51, "Ca 3d": 29, "Ir 5d": 5, "the rest": 14}, "states_at_the_fermi_level_per_eV_per_atom_of_its_element": {"Ca 3d": 0.081, "Y 4d": 0.14, "Ir 5d": 0.014}}, "structure": {"cell": {"a": 6.785}, "sites": [["Ca", "4a", 0, 0, 0], ["Y", "4b", 0.5, 0.5, 0.5], ["Ir", "4c", 0.25, 0.25, 0.25]], "relaxed_in": "r²SCAN", "starting_structure": "a calculated one from the Open Quantum Materials Database"}, "ground_state": {"method": "r²SCAN", "program": "our DFT code", "energy_above_hull_meV_per_atom": 83, "magnetic_order": "none"}, "notes_on_the_results": {"notes": ["Within 1.5 eV of the Fermi level the density of states, per eV and atom and averaged over about 0.1 eV, is highest (1.28) at +0.70 eV. Within 1.5 eV of the Fermi level it is lowest (0.056) at the lower end of that range.", "The remaining notes are on the crystal's structure and ground state.", "The ground state's bands, in r²SCAN, touch or overlap only slightly, and that functional can close a real gap."]}, "run_times": {"this_property": ["Our DFT code, r²SCAN single point with density of states, 2 runs (3 atoms, 9×9×9 k-mesh, 17×17×17 k-mesh for the density of states): 10 to 18 s each on 4 vCPUs.", "Of these, the runs added for the analysis of the shells (methods run: r²SCAN) used 72 vCPU-seconds.", "Of these, the runs added for the analysis of the Fermi level (methods run: r²SCAN) used 40 vCPU-seconds.", "A calculation may also rest on runs that weren't added for it."]}}